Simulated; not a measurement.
{"formula": "PuBrF6", "space_group": "C2/m", "property": "Bader charges", "method": {"name": "r²SCAN+rVV10, with Bader's analysis of the density", "program": "our DFT code", "known_error": "In our tests on over 100 crystals, our DFT code's and VASP's mean charges of an element differed by 0.01 e in the median, and by about 0.3 e at most, in perchlorates, where our DFT code's match a calculation with all the electrons."}, "notes": ["A Bader charge is not an oxidation state: in a salt it's usually smaller, and in an alloy it also counts how the atoms share the space.", "Our own script averages the atoms' charges, and gives any maximum of the density on a bond between two like atoms of a non-metal or metalloid to those atoms.", "The values leave out spin–orbit coupling.", "The remaining notes are on the crystal's structure and ground state.", "A partly filled 5f shell has several states in r²SCAN, and a calculation can end in one that is up to 0.1 eV per atom above the lowest, with another gap and another ranking of the magnetic orders.", "r²SCAN puts the filled 5f levels of plutonium too high and the empty ones too low, so the real gap may be much wider than r²SCAN's, as it was by 1.5 to 2 eV in our tests of three dioxides.", "r²SCAN+rVV10 can choose the wrong magnetic order, or give one to a crystal that really has none."], "caution": "The crystal's structure or ground state is in some doubt; see the notes after the results.", "structure": {"cell": {"a": 5.138, "b": 8.434, "c": 6.473, "beta": 100.85}, "sites": [["Pu", "2a", 0, 0, 0], ["Br", "2d", 0, 0.5, 0.5], ["F", "4i", 0.4119, 0, 0.1866], ["F", "8j", 0.1005, 0.1673, 0.8099]], "relaxed_in": "r²SCAN+rVV10", "starting_structure": "a calculated one from the Alexandria database"}, "values": {"mean_charges_e": {"Pu": 2.93, "Br": 0.57, "F": -0.58}, "mean_basin_volumes_Å3": {"Pu": 14.7, "Br": 32.5, "F": 14.8}}, "ground_state": {"method": "r²SCAN+rVV10", "program": "our DFT code", "energy_above_hull_meV_per_atom": 133, "magnetic_order": "antiferromagnetic"}, "notes_on_the_results": {"notes": ["The remaining notes are on the crystal's structure and ground state.", "The ground state's moments on plutonium are the spins alone, without the orbital moments that spin–orbit coupling brings. The real moments on plutonium, and their order, may be quite different, or they may vanish."]}, "run_times": {"this_property": ["Our DFT code, r²SCAN+rVV10 single point with Bader charges (16 atoms, 160 k-points, spin-polarised): 6.1 min on 16 vCPUs (Intel Xeon)."]}}